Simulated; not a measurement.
{"formula": "Ta4BSe5", "space_group": "C2/m", "property": "Bader charges", "method": {"name": "r²SCAN, with Bader's analysis of the density", "program": "our DFT code", "known_error": "In our tests on over 100 crystals, our DFT code's and VASP's mean charges of an element differed by 0.01 e in the median, and by about 0.3 e at most, in perchlorates, where our DFT code's match a calculation with all the electrons."}, "notes": ["Sites are numbered by element in the order of the structure's list, and are given only where an element's atoms differ by 0.05 e or more.", "A Bader charge is not an oxidation state: in a salt it's usually smaller, and in an alloy it also counts how the atoms share the space.", "Our own script averages the atoms' charges, and gives any maximum of the density on a bond between two like atoms of a non-metal or metalloid to those atoms.", "Electrons between the atoms, as in an electride, count as an atom's unless the density has a maximum there.", "The values leave out spin–orbit coupling."], "structure": {"cell": {"a": 16.02, "b": 3.472, "c": 7.222, "beta": 102.85}, "sites": [["Ta", "4i", 0.1379, 0, 0.0707], ["Ta", "4i", 0.4989, 0, 0.2053], ["B", "2a", 0, 0, 0], ["Se", "2c", 0, 0, 0.5], ["Se", "4i", 0.3295, 0, 0.17], ["Se", "4i", 0.3371, 0, 0.6617]], "relaxed_in": "r²SCAN", "starting_structure": "a calculated one from the Alexandria database"}, "values": {"mean_charges_e": {"Ta": 1.6, "B": -1.89, "Se": -0.9}, "charges_of_unlike_sites_e": {"Se1": -1.0, "Se2": -0.92, "Se3": -0.83}, "mean_basin_volumes_Å3": {"Ta": 13.4, "B": 12.4, "Se": 26.0}}, "ground_state": {"method": "r²SCAN", "program": "our DFT code", "energy_above_hull_meV_per_atom": 0, "magnetic_order": "none"}, "run_times": {"this_property": ["Our DFT code, r²SCAN single point with Bader charges (10 atoms, 540 k-points): 16 s on 16 vCPUs (AMD EPYC)."]}}